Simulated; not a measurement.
{"subject": "Segregation of P in place of Si to the Σ5 (210)[001] symmetric tilt boundary of NiSi2 (fluorite)", "series": ["Guests in place of Si at the Σ5 (210)[001] symmetric tilt boundary of NiSi2 (fluorite), in which the guest changes", "P in place of Si at the grain boundaries of NiSi2 (fluorite), in which the boundary changes"], "method": "Plane-wave PAW r²SCAN, at a cutoff of 480 eV, with no spin–orbit coupling, zero-point energy or entropy. The periodic cell has 252 sites and one guest for every 1.30 nm² of the boundary, 10.8 Å from its images. Its size is fixed, and its second boundary, whose atoms are held, is 12.9 Å away. The learned potential PET-MAD proposed forms at the boundary from 115 starts. r²SCAN relaxed 7 of those forms, mostly the likeliest to be lowest. The perfect crystal, in a cell of 96 sites, was searched likewise. Throughout, the perfect crystal included, the guest replaces one Si atom. It may prefer another sort of site, which isn't compared here. A guest beside a vacancy wasn't tried, and a large one may lie lower there. Relaxations ran to 0.015 eV/Å, looser than the program's default, on 3 k-points with a Gaussian smearing of 0.25 eV. Each energy is a single point on 19 k-points, at a smearing of 0.15 eV, with a search for lower electronic states, extrapolated to no smearing. In those the program solves a few k-points and interpolates to the rest, which isn't its default, and the search's trials take a coarser mesh. The other cells' meshes are about as dense. The other methods are such single points on r²SCAN's lowest structures, scaled to their own volume of NiSi2: PBEsol (360 eV, lengths × 1.0007) and RPBE (360 eV, lengths × 1.0174). Neighbours are an element's atoms up to 1.25 times as far as its nearest. A segregation energy is a form's energy less that of the guest's lowest form in the perfect crystal, so a negative one means that the boundary binds it. Whether the guest would dissolve or precipitate isn't tested.", "known_errors": "In our tests on 6 cases in conducting compounds, twice the area moved the lowest segregation energy by 0.03 eV on average (3% of the mean size, and at most 0.05 eV), and the change in the work of separation by 0.02 eV on average (2% of the mean size, and at most 0.03 eV). Harder searches on other potentials found a form over 0.05 eV lower, in the bulk or at the boundary, in 1 of 20 random cases, and on the faces in 1 of 20. The wider cells were of NiAl, RuAl and TiN, the searches were in those, ZrN and TaN, and neither had a silicide or an antisite. ", "lab_check": "Too few measurements could be compared to pass or fail our segregation energies in conducting compounds. Against the only one, a loosely measured free energy in NiAl, r²SCAN bound the guest too strongly, by 438% of the measured size.", "clean_boundary": {"method": "r²SCAN", "crystal": "fluorite", "sigma": 5, "disorientation_deg": 36.87, "energy_J_m2": 0.953, "excess_volume_A": 0.22, "roomiest_hole_radius_A": 2.45, "roomiest_hole_radius_in_the_bulk_A": 2.33, "repeat_in_coincidence_cells": 2, "found_by": "A search of 6,243 trials on interatomic potentials, ranked by the learned PET-MAD, varied the grains' slide, the boundary's number of atoms and its repeat, at the crystal's composition. r²SCAN relaxed the lowest candidates, and this is the lowest of those that ended soundly, or the simplest that ties with it. Another form lies within 3% of its energy.", "parted_faces": "That work of separation is to the faces that its cut leaves. "}, "in_the_perfect_crystal": [{"form": "in place of Si", "r²SCAN": {"site_without_the_guest": {"neighbours": "4 Ni at a mean 2.33 Å and 6 Si at a mean 2.69 Å", "Voronoi_volume_A3": 14.0}, "guest_to_neighbours_A": {"Ni": [2.34, 2.34, 2.35, 2.35], "Si": [2.72, 2.73, 2.73, 2.73, 2.73, 2.73]}, "guest_Voronoi_volume_A3": 14.5, "largest_move_of_the_host_A": 0.04, "guest_Bader_charge_e": -0.34}}], "at_the_boundary": [{"form": "in place of Si, 0.5 Å from the plane (the roomiest site)", "such_places_per_nm2": 1.54, "r²SCAN": {"site_without_the_guest": {"neighbours": "1 Ni at a mean 2.24 Å and 4 Si at a mean 2.42 Å", "Voronoi_volume_A3": 16.6}, "guest_to_neighbours_A": {"Ni": [2.26], "Si": [2.32, 2.35, 2.38, 2.43]}, "guest_Voronoi_volume_A3": 16.2, "largest_move_of_the_host_A": 0.1, "guest_Bader_charge_e": -1.25, "segregation_energy_eV": -0.85}}, {"form": "in place of Si, 1.0 Å from the plane", "such_places_per_nm2": 1.54, "r²SCAN": {"site_without_the_guest": {"neighbours": "3 Ni at a mean 2.36 Å and 4 Si at a mean 2.53 Å", "Voronoi_volume_A3": 15.1}, "guest_to_neighbours_A": {"Ni": [2.28, 2.32, 2.51], "Si": [2.3, 2.37, 2.73, 2.8]}, "guest_Voronoi_volume_A3": 15.3, "largest_move_of_the_host_A": 0.15, "guest_Bader_charge_e": -0.84, "segregation_energy_eV": -0.66}}, {"form": "in place of Si, 0.9 Å from the plane", "such_places_per_nm2": 1.54, "r²SCAN": {"site_without_the_guest": {"neighbours": "4 Ni at a mean 2.34 Å and 4 Si at a mean 2.70 Å", "Voronoi_volume_A3": 15.2}, "guest_to_neighbours_A": {"Ni": [2.22, 2.32, 2.34, 2.35], "Si": [2.5, 2.5, 2.81, 3.12]}, "guest_Voronoi_volume_A3": 15.0, "largest_move_of_the_host_A": 0.1, "guest_Bader_charge_e": -0.48, "segregation_energy_eV": -0.57}}, {"form": "in place of Si, 1.3 Å from the plane", "such_places_per_nm2": 1.54, "r²SCAN": {"site_without_the_guest": {"neighbours": "3 Ni at a mean 2.35 Å and 5 Si at a mean 2.61 Å", "Voronoi_volume_A3": 14.7}, "guest_to_neighbours_A": {"Ni": [2.27, 2.34, 2.36], "Si": [2.34, 2.54, 2.65, 2.8]}, "guest_Voronoi_volume_A3": 14.8, "largest_move_of_the_host_A": 0.19, "guest_Bader_charge_e": -0.68, "segregation_energy_eV": -0.43}}, {"form": "in place of Si, on the plane", "such_places_per_nm2": 1.54, "r²SCAN": {"site_without_the_guest": {"neighbours": "3 Ni at a mean 2.29 Å and 6 Si at a mean 2.62 Å", "Voronoi_volume_A3": 14.1}, "guest_to_neighbours_A": {"Ni": [2.24, 2.25, 2.29], "Si": [2.35, 2.55, 2.68, 2.7, 2.81, 2.85]}, "guest_Voronoi_volume_A3": 14.1, "largest_move_of_the_host_A": 0.07, "guest_Bader_charge_e": -0.65, "segregation_energy_eV": -0.4}}, {"form": "in place of Si, 1.3 Å from the plane", "such_places_per_nm2": 1.54, "r²SCAN": {"site_without_the_guest": {"neighbours": "4 Ni at a mean 2.39 Å and 4 Si at a mean 2.58 Å", "Voronoi_volume_A3": 14.0}, "guest_to_neighbours_A": {"Ni": [2.31, 2.36, 2.39, 2.39], "Si": [2.35, 2.48, 2.75, 2.86]}, "guest_Voronoi_volume_A3": 13.9, "largest_move_of_the_host_A": 0.06, "guest_Bader_charge_e": -0.69, "segregation_energy_eV": -0.38}}, {"form": "in place of Si, 3.3 Å from the plane (the tightest site)", "such_places_per_nm2": 1.54, "r²SCAN": {"site_without_the_guest": {"neighbours": "4 Ni at a mean 2.31 Å and 6 Si at a mean 2.69 Å", "Voronoi_volume_A3": 13.8}, "guest_to_neighbours_A": {"Ni": [2.21, 2.31, 2.32, 2.33], "Si": [2.58, 2.68, 2.69, 2.76, 2.82, 2.89]}, "guest_Voronoi_volume_A3": 14.0, "largest_move_of_the_host_A": 0.06, "guest_Bader_charge_e": -0.36, "segregation_energy_eV": -0.03}}], "lowest_form": {"segregation_energy_eV": {"r²SCAN": -0.85, "PBEsol": -0.69, "RPBE": -0.67}, "agreement": "The methods agree on the sign. In r²SCAN, PBEsol and RPBE the boundary binds the guest. They span 0.18 eV, or 21% of the largest."}, "structure": {"about": "The lowest form at the boundary, relaxed in r²SCAN, in Å, from the guest outwards. The boundary is normal to z.", "cell": [[10.772, 0.0, 0.0], [5.386, 12.044, 0.0], [0.0, 0.0, 25.739]], "atoms": "P 0.00 0.00 0.00; Ni 0.09 0.80 -2.11; Si 1.56 0.43 1.66; Si -1.56 0.46 1.69; Si -1.30 -1.92 0.51; Si 1.42 -1.91 0.50; Si -1.31 -0.91 -2.83; Si -1.30 2.58 -1.51; Si 1.50 2.53 -1.49; Si 1.45 -0.95 -2.84; Ni -2.74 -1.61 -1.22; Ni -2.63 2.22 0.51; Ni 2.86 -1.63 -1.21; Ni 0.05 0.96 3.40; Ni 2.88 2.08 0.77; Ni 0.05 -3.77 0.49; Ni -2.51 -1.58 2.38; Si -3.81 0.39 -0.51; Si -1.24 -3.35 -1.59; Ni 2.80 -1.46 2.31; Si 3.89 0.35 -0.62; Si 1.39 -3.45 -1.54; Si -1.30 2.75 2.70; Si 1.46 2.72 2.75; Ni -3.94 0.38 1.76; Si -1.25 1.46 -3.92; Si -1.25 -0.86 4.09; Si 1.41 -0.84 4.05; Ni 0.07 -2.76 -3.40; Si -1.32 4.15 0.51; Si 1.57 4.08 0.57; Si 1.39 1.43 -3.95; Si -4.05 -1.77 0.68; Si 1.39 -3.28 2.72; Si -1.23 -3.47 2.70; Ni 0.16 4.41 -1.19; Si 4.26 -1.96 0.56; Si 4.41 0.33 1.67; Si -3.94 2.68 -1.57; Si -4.01 -0.90 -2.92; Si 4.02 2.65 -1.54; Ni 0.12 4.56 2.31; Si 4.13 -0.95 -2.93; Ni 0.10 -2.70 4.55; Ni -2.62 3.26 -3.37; Ni -2.62 -0.27 -4.69; Si -3.93 2.55 2.69; Ni 2.74 3.24 -3.42; Ni 2.77 -0.30 -4.70; Si -4.07 -3.38 -1.56; Si -1.27 1.55 5.23; Si 1.37 1.57 5.23; Si 4.10 2.70 2.81; Si -3.96 -0.83 4.00; Si -1.28 -2.10 -5.18; Si -1.13 -5.62 -0.51; Si 1.40 -2.12 -5.20; Si -3.98 1.51 -4.02; Si 4.07 -0.85 4.13; Si -3.96 -3.30 2.82; Si 4.02 4.26 0.68; Si 1.12 -5.57 1.70; Ni 5.45 0.89 -2.22; Si -1.25 5.09 -2.83; Si 4.12 1.49 -4.03; Ni -1.25 -5.63 1.76; Si 1.43 5.08 -2.92; Ni 0.05 2.08 -5.76; Ni -2.63 -5.14 -2.23; Ni -2.59 3.32 4.54; Si -1.29 -4.52 -4.03; Si 1.43 -4.55 -3.97; Ni 2.79 -5.18 -2.20; Ni 2.73 3.34 4.59; Ni -2.62 -0.22 5.89; Ni 2.69 -0.22 5.90; Si 2.67 -5.92 -0.09; Ni -5.18 -3.91 0.80; Ni 5.37 0.95 3.62; Si -1.29 3.90 -5.18; Si -1.31 0.35 -6.48; Si 1.41 0.31 -6.47; Si 1.42 3.88 -5.21; Si -1.28 5.18 4.05; Ni 2.74 -5.07 3.42; Si 1.38 5.17 4.14; Si -3.97 1.58 5.27; Ni -2.70 -5.07 3.62; Si -1.27 -2.06 6.39; Si 4.06 1.58 5.30; Si -3.96 -2.11 -5.20; Si 1.38 -2.06 6.41; Ni -5.33 -2.77 -3.44; Si -3.71 -5.67 1.68; Si 4.10 -2.14 -5.22; Si -1.28 -4.44 5.28; Si 1.42 -4.47 5.23; Ni 5.35 4.43 -1.20; Si -4.17 -5.66 -0.62; Ni 0.04 -1.49 -6.98; Si 4.08 5.11 -2.91; Si -3.96 -4.53 -4.04; Ni 0.04 2.19 7.04; Ni 0.08 5.72 -4.71; Ni -2.62 -3.90 -5.83; Ni 5.55 4.43 2.39; Ni 2.74 -3.93 -5.80; Ni -5.35 -2.68 4.59; Si -3.96 0.35 -6.46; Si -6.58 -3.50 -1.53; Si -1.32 3.96 6.40; Si 4.11 0.33 -6.45; Si 1.38 3.98 6.40; Si 4.11 3.90 -5.19; Si 4.11 5.19 4.00; Si 1.37 0.40 7.67; Si -3.99 -2.03 6.39; Si -1.31 0.39 7.69; Si 4.07 -2.04 6.41; Si -6.62 -3.31 2.76; Si 6.82 4.13 0.53; Si -4.02 -4.44 5.30; Si 1.43 2.72 -7.55; Si -1.29 2.73 -7.57; Ni 5.46 2.12 -5.82; Ni 0.00 5.80 5.90; Ni 0.04 -1.44 8.18; Si 1.39 -3.29 -7.60; Si -1.31 -3.26 -7.64; Ni -2.63 -3.80 7.07; Ni 2.73 -3.83 7.04; Si 4.09 4.00 6.39; Si -3.98 0.41 7.68; Si 4.08 0.43 7.65; Si -1.26 -5.67 -6.47; Si 1.38 -5.68 -6.48; Ni -2.65 4.53 -6.98; Si -6.52 -5.58 1.66; Ni 2.81 4.53 -6.96; Ni 2.77 0.97 -8.27; Ni -2.68 1.00 -8.32; Ni -5.27 -1.49 -6.96; Si -1.32 -0.84 -8.77; Si 6.79 5.12 -2.83; Si 1.38 -0.87 -8.87; Si -6.68 -4.57 -4.01; Si -4.00 2.76 -7.63; Si 4.13 2.74 -7.63; Ni 5.45 2.22 7.07; Si -3.95 -3.28 -7.63; Ni 5.45 5.74 -4.69; Si -1.30 2.80 8.84; Si 1.38 2.82 8.83; Si 6.81 3.91 -5.17; Si 6.82 5.15 4.09; Si -3.96 -5.69 -6.46; Si 1.40 -3.22 8.84; Si -1.32 -3.19 8.90; Si -1.29 -5.62 7.68; Si -6.71 -4.45 5.24; Si 1.38 -5.63 7.69; Si 4.12 -0.85 -8.73; Si -3.99 -0.86 -8.82; Ni 0.02 -5.03 -8.32; Ni -2.65 4.58 8.17; Ni 2.72 4.61 8.16; Ni 0.13 3.37 -9.23; Ni -5.35 -1.41 8.16; Ni 2.74 1.06 9.43; Ni 5.46 5.80 5.89; Ni -2.65 1.04 9.48; Ni 2.82 -2.65 -9.25; Si 1.41 -0.81 9.96; Si 6.81 3.96 6.38; Si -1.29 -0.82 10.04; Ni -2.63 -2.66 -9.45; Si -4.02 2.83 8.90; Si 4.10 2.86 8.87; Si -3.98 -3.16 8.87; Si 1.43 5.17 -8.73; Si 1.39 1.61 -10.04; Si -4.00 -5.60 7.65; Si -1.31 5.15 -8.87; Si -1.35 1.77 -10.17; Ni -0.06 -0.11 -10.48; Si -6.64 -3.29 -7.56; Ni 0.04 -4.98 9.48; Si 4.07 -0.77 9.94; Si -4.02 -0.78 10.04; Si -6.67 -5.71 -6.47; Si 4.04 1.60 -10.11; Si 4.08 5.16 -8.82; Si -3.96 1.58 -10.16; Ni -5.31 -5.05 -8.27; Si 1.34 -4.25 -10.18; Si -1.27 -4.45 -10.16; Ni 0.05 3.42 10.64; Ni -2.68 -2.56 10.67; Ni 2.74 -2.60 10.64; Si -1.28 5.21 9.96; Si 1.37 5.25 9.94; Ni 1.37 -2.08 -11.11; Ni 5.45 3.36 -9.45; Si -1.01 -2.15 -11.17; Si -1.34 1.63 11.30; Si 1.49 1.67 11.32; Si -6.70 -3.20 8.83; Si -6.70 -5.62 7.67; Ni 0.15 -0.11 11.66; Si -4.04 -4.42 -10.11; Ni -5.39 -0.24 -10.55; Ni -1.33 3.94 -11.11; Si 1.13 3.97 -11.18; Ni -5.34 -4.96 9.44; Si 3.82 -2.05 -11.18; Si 4.06 5.24 10.04; Si -4.14 -2.14 -11.20; Si -3.97 1.73 11.34; Si 4.01 1.78 11.35; Si -1.28 -4.29 11.34; Si 1.35 -4.39 11.30; Si 6.76 5.18 -8.77; Si 1.47 0.06 -12.19; Ni 2.69 5.78 -10.55; Si -1.32 0.19 -12.35; Ni 5.40 3.46 10.67; Si 3.94 3.88 -11.20; Ni 2.60 2.21 -12.06; Si 1.24 -2.10 12.36; Si -4.07 -4.25 11.35; Ni -2.63 2.10 -12.38; Ni 5.34 -0.10 11.67; Si -6.69 -4.42 -10.04; Si 3.93 0.25 -12.30; Si 1.59 3.95 12.25; Si -3.95 0.18 -12.36; Ni 0.06 -3.92 -12.38; Si -1.45 3.92 12.36; Si 4.28 -2.07 12.25; Si -2.57 -1.81 12.78; Si 6.79 5.21 10.04; Ni -2.55 5.91 11.66; Ni 2.64 5.93 11.67; Si 1.38 -5.83 -12.35; Si -1.26 -5.84 -12.36; Si 7.06 3.87 -11.17; Ni -5.48 -3.81 -12.06; Si -6.59 -4.36 11.32; Si -4.15 -5.77 -12.30; Ni 8.02 5.92 -10.48; Si 5.51 4.22 12.78; Si -6.61 -5.96 -12.19"}, "run_times": ["relaxations with the learned potential PET-MAD, which propose the guest's sites, 2 runs (96 to 252 atoms): 36 to 789 s each on 16 vCPUs (AMD EPYC).", "r²SCAN relaxation, 2 runs (96 atoms): 52 to 74 s each on 8 vCPUs (AMD EPYC).", "r²SCAN single point, with a search for lower electronic states, in the DFT code, 2 runs (96 atoms): 378 to 416 s each on 8 vCPUs (AMD EPYC).", "PBEsol stresses of the perfect crystal, for its lattice, in the DFT code (3 atoms): 6 s on 16 vCPUs (AMD EPYC).", "PBEsol single point, with a search for lower electronic states, in the DFT code, 2 runs (96 atoms): 137 to 155 s each on 8 vCPUs (AMD EPYC).", "RPBE stresses of the perfect crystal, for its lattice, in the DFT code (3 atoms): 6 s on 16 vCPUs (AMD EPYC).", "RPBE single point, with a search for lower electronic states, in the DFT code, 2 runs (96 atoms): 125 to 210 s each on 8 vCPUs (AMD EPYC).", "r²SCAN relaxation (252 atoms): 16 s on one H200.", "r²SCAN relaxation, 8 runs (252 atoms): 135 to 578 s each on 16 vCPUs (AMD EPYC, Intel Xeon).", "r²SCAN single point, with a search for lower electronic states, in the DFT code, 8 runs (252 atoms): 50 to 55 s each on one H200.", "PBEsol single point, with a search for lower electronic states, in the DFT code, 2 runs (252 atoms): 27 to 28 s each on one H200.", "RPBE single point, with a search for lower electronic states, in the DFT code (252 atoms): 30 s on one H200.", "RPBE single point, with a search for lower electronic states, in the DFT code (252 atoms): 31 s on one H100."]}